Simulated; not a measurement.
{"formula": "Ti2NbRh2Al5", "space_group": "P4/mbm", "property": "optical response and colour of a metal", "method": {"name": "r²SCAN", "program": "dft", "known_error": "In our tests on 21 metals, its reflectance near 633 nm missed the measured one by 4 percentage points in the median, but by 19 to 28 in copper, TiN and AuAl₂, and in an earlier test by 38 in VN."}, "notes": ["The spectrum is that of independent particles, without local fields or spin–orbit coupling. The free electrons' damping isn't calculated, but taken as 0.1 eV. The transitions between bands are smeared by 0.1 eV, and their lifetimes, which would smooth peaks and dips, are left out.", "A reflectance is a flat surface's at normal incidence, and the colour is that of its mirror reflection in daylight. They and ε are means over polarisations. The film is free-standing and has that mean ε, and the sunlight is AM1.5G. The sphere is far smaller than the wavelength, and a value for a range is a mean over photon energy.", "The lowest plasmon is taken as the first energy at which ε₁ rises through zero with an ε₂ under 2, or under 5 if that zero is sharp. The strongest peak of energy loss can lie far higher. Over 8 eV ε₁ often grazes zero, so the plasmon can be many eV wide, and another zero could have counted. Its energy hasn't been tested against measurement."], "values": {"unscreened_plasma_energy_of_free_electrons_eV": 1.99, "polarisation_of_plasmon_and_onset": "none, as they are those of the mean ε", "lowest_plasmon_eV": 17.25, "interband_onset_eV": null, "reflectance_percent": {"450 nm": 49, "550 nm": 55, "633 nm": 56, "650 nm": 56}, "permittivity_at_633_nm": {"ε1": 1.5, "ε2": 25}, "interband_ε2": {"0.5 eV": 54, "0.75 eV": 54, "1 eV": 37, "1.25 eV": 36, "1.5 eV": 29, "2 eV": 25, "3 eV": 14, "5 eV": 11}, "colour_CIELAB": {"L*": 79, "a*": 1, "b*": 6, "C*": 6}, "sunlight_absorbed_by_an_opaque_piece_percent": 44, "daylight_through_a_10_nm_film_percent": 22, "width_of_hyperbolic_range_eV": 0.0, "absorption_of_a_small_sphere_in_water_um2_per_um3": {"400 to 700 nm": 14, "700 to 1350 nm": 4.2}, "mean_interband_ε2_from_800_to_2500_nm": 42}, "structure": {"cell": {"a": 8.781, "c": 4.056}, "sites": [["Ti", "4g", 0.1739, 0.6739, 0], ["Nb", "2a", 0, 0, 0], ["Rh", "4g", 0.376, 0.876, 0], ["Al", "2c", 0, 0.5, 0.5], ["Al", "8j", 0.07, 0.2072, 0.5]], "relaxed_in": "r²SCAN", "starting_structure": "a calculated one from the Alexandria database"}, "ground_state": {"method": "r²SCAN", "program": "dft", "energy_above_hull_meV_per_atom": 76, "magnetic_order": "none"}, "notes_on_the_results": {"notes": ["The mean ε₁ first rises through zero at 0.23 eV, but with an ε₂ of 94 that is too damped to count as a plasmon. The lowest zero that is sharp, or has little loss, is the plasmon at 17.25 eV.", "The mean ε₂ of the transitions between bands is already over 1 at 0.3 eV, the lowest energy that is looked at, so no onset is given. A clear window, in which it stays under 1 just above the plasmon, is looked for only where the plasmon lies under 5 eV.", "At 633 nm, depending on the polarisation, it reflects 58% across c and 52% along c, a contrast of 6 points.", "The absorption of a small sphere of it in water has no strong, clear peak between 0.5 and 5 eV, but rises to 47 μm² per μm³ by 5 eV. The sphere's plasmon needs ε₁ near −3.5 and a small ε₂.", "From 1.97 eV to 2.55 eV, ε₁ is negative for one polarisation and positive for another, and that is the widest of several such stretches. But to count as hyperbolic it has to be larger in size than ε₂ in both, and no such range is 0.05 eV wide. Within that stretch it comes nearest at 2.37 eV, where ε is −2.9 + 16i across c and 3.4 + 19i along c."]}, "run_times": {"this_property": ["r²SCAN single point with independent-particle optics (20 atoms, 192 k-points, 96-point k-mesh for the optics, 232 bands, k·p interpolation between the k-points): 3.8 min on 4 vCPUs (Intel Xeon)."]}}